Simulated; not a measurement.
{"step": "CH3CCH2* → CH2CCH2* + H*", "face": "NiSi₂(111)", "about": "Part of a network of reactions for the thermal atomic layer deposition of NiSi2 on itself. The slab was cut from the crystal at rev-vdW-DF2's lattice (a = 5.437 Å), and is 10.9 Å thick, with its lowest 50% of atoms held and Si outermost. In rev-vdW-DF2 it had the lowest surface energy of 18 endings of 9 low-index faces that aren't polar, each in its smallest cell, at chemical potentials midway between those of the film's equilibria with its two neighbouring solids. In rev-vdW-DF2's tests of this slab with Cl, CO and an adatom, a finer k-mesh than the energies' moved an energy of adsorption by up to 0.02 eV (2.5%), a wider cell (where the site was the same) by 0.009 eV (1.1%), and more held layers by 0.01 eV (1.2%), where the percentages are of those energies' mean size.", "method": "Plane-wave PAW DFT in our DFT code. rev-vdW-DF2 made the structures and vibrations, from starts that learned potentials proposed, and r²SCAN+rVV10, optB88-vdW and RPBE are single points on those structures. optB88-vdW is close kin to rev-vdW-DF2, so their agreement shows little, and RPBE has no dispersion, so it binds large fragments too weakly. A star marks what is adsorbed. Each fragment is alone in its cell on a clean face, where a film that grows is crowded and rough. Energies are electronic, with no zero-point energy unless they say so. The slab is Ni36Si72, with its lowest 54 atoms held, in a cell of 1.15 nm² by 27.5 Å, with a dipole correction. Its k-mesh is 2×2 shifted for structures and 3×3 shifted for energies, which are extrapolated from a Gaussian smearing of 0.2 eV. Each energy had a search for lower electronic states. rev-vdW-DF2's also tested for a magnet, and the other methods have spin only where it found one. Wavenumbers are with the slab held still, so by the reduced mass the stretch of a bond to one of its atoms is too low, by up to about half where that atom is much the lighter. Reactants and products are each at their lowest found, and apart, from runs that aren't among those timed here. Atoms count as bonded within 1.22 times the sum of their covalent radii plus 0.1 Å, and hollows of different stacking aren't told apart.", "search": "The learned potential PET-MAD began 18 scans and 40 guesses with the bonds half made, and refined the lowest, which it also tried at 24 other places. Another learned potential climbed from 32 copies of the lowest tops. DFT tried 2 of the lowest paths, and a lower one may exist. Moves between sites and conformers are taken to be faster than the step. One calculator jumped between all these structures, which is the likely cause of any warning on its trajectory's energy.", "known_errors": ["Against 15 barriers of small molecules on Ru, Rh, Ir and NiAl, derived from measurements (three are those of functionals that match molecular beams, one of them RPBE), the mean absolute error was 0.41 eV (46% of the mean size) in rev-vdW-DF2, 0.50 (55%) in r²SCAN+rVV10, 0.35 (39%) in optB88-vdW and 0.16 (18%) in RPBE. On average rev-vdW-DF2 put the 7 from the gas 0.56 eV (77%) too low, the 5 splittings on the surface 0.29 eV (31%) too low and the 3 recombinations 0.28 eV (22%) too high. In rev-vdW-DF2, 29 differences between them of over 0.2 eV (0.87 on average) were 58% off, and 86% had the right sign. So rev-vdW-DF2 missed our pass mark (0.2 eV and 25%, with differences under 50% off and 85% right in sign). RPBE met it. Trends between faces are barely tested. No measured case had a halogen, a precursor or a large ligand, or was on Mo or a silicide.", "A random 162 steps were searched again on PET-MAD alone, about three times as hard and from another seed. In rev-vdW-DF2 its top was over 0.1 eV lower (about 14% of a typical barrier) in 24, and that much higher in 11. Only 10 of the lower ones were converged saddles that lead to the products, and those were at most 0.5 eV lower.", "As a test of the program alone, VASP made r²SCAN+rVV10 single points on the same structures for 1099 steps of smaller fragments without spin. Its barriers differed from our DFT code's by a mean 0.004 eV (0.6% of their mean size), and by at most 0.03."], "outcome": "The top is a saddle that was converged on DFT's forces, with a negative curvature along its mode. DFT relaxations from its two sides gave the structures before and after it. Those could stop at 0.05 eV/Å, so either may be a shelf and no true minimum.", "top_above_the_reactants_eV": {"rev-vdW-DF2": 0.97, "r²SCAN+rVV10": 1.01, "optB88-vdW": 1.02, "RPBE": 1.17, "range": "0.20 eV, 19% of their mean size (0.05 eV without RPBE)"}, "reaction_energy_eV": {"rev-vdW-DF2": 0.0, "r²SCAN+rVV10": -0.15, "optB88-vdW": 0.07, "RPBE": 0.25, "range": "0.40 eV, 340% of their mean size (0.22 eV without RPBE)", "signs": "differ"}, "rates": {"about": "By transition-state theory, at kT/h over the highest in free energy of the top and the two sides, with no tunnelling, diffusion or count of equivalent paths. Where two fragments meet, a constant is per site, and is to be multiplied by both coverages. The adsorbate's atoms vibrate harmonically on a rigid slab, with imaginary modes and those under 50 cm⁻¹ raised to that, which understates the entropy of what is loosely bound.", "°C": [200, 300, 400], "forward": {"rev-vdW-DF2_zero_point_change_to_the_top_eV": -0.16, "rev-vdW-DF2_prefactor_over_the_top_at_300_°C_per_s": "3.2e+11", "log10_rate_constant_per_s": {"rev-vdW-DF2": [2.9, 4.4, 5.5], "r²SCAN+rVV10": [2.5, 4.0, 5.2], "optB88-vdW": [2.4, 4.0, 5.1], "RPBE": [0.7, 2.6, 4.0], "range": [2.2, 1.8, 1.5], "range_without_RPBE": [0.5, 0.4, 0.4]}}, "backward": {"rev-vdW-DF2_zero_point_change_to_the_top_eV": -0.05, "rev-vdW-DF2_prefactor_over_the_top_at_300_°C_per_s": "1.4e+13", "log10_rate_constant_per_s": {"rev-vdW-DF2": [3.3, 5.1, 6.3], "r²SCAN+rVV10": [1.3, 3.4, 4.9], "optB88-vdW": [3.5, 5.3, 6.5], "RPBE": [3.9, 5.5, 6.7], "range": [2.6, 2.1, 1.8], "range_without_RPBE": [2.2, 1.9, 1.6]}}}, "in_rev-vdW-DF2": {"apart": {"CH3CCH2*": "C to 1 Si", "CH2CCH2*": "C to 1 Si (×2); C to 1 Ni and 1 Si", "H*": "H to 1 Si"}, "along_the_path": {"before": {"eV_against_the_top_on_the_structures_mesh": -0.74, "parting_C5–H7_Å": 1.1, "bonded": "C to 1 Si; C to 1 Ni and 1 Si"}, "top": {"eV_against_the_top_on_the_structures_mesh": 0.0, "parting_C5–H7_Å": 1.48, "bonded": "C to 1 Si (×2); H to 1 Si"}, "after": {"eV_against_the_top_on_the_structures_mesh": -0.46, "parting_C5–H7_Å": 2.96, "bonded": "C to 1 Si (×2); H to 1 Si"}}, "at_the_top": {"bonds_to_the_slab_Å": {"C1–Si(s)": [2.0], "C4–Si(s)": [1.9], "H7–Si(s)": [1.67]}, "own_bonds_Å": {"C1–H2": 1.1, "C1–H3": 1.1, "C1–C4": 1.5, "C4–C5": 1.4, "C5–H6": 1.1, "C5–H8": 1.1}, "bader_charge_e": -1.44, "bader_charges_e": {"C1": -0.54, "H2": 0.03, "H3": 0.02, "C4": -0.69, "C5": -0.07, "H6": 0.04, "H7": -0.26, "H8": 0.03}, "work_function_eV": {"clean": 4.74, "with_it": 4.44}, "largest_move_of_a_slab_atom_Å": 0.29, "wavenumbers_cm-1": "978i 153 203 238 295 380 474 544 577 680 879 899 1003 1046 1061 1155 1231 1359 1388 1463 2912 2975 2985 3065", "structure_Å": "C1 0.00 0.00 1.75; H2 0.91 0.61 1.89; H3 -0.10 -0.67 2.61; C4 -1.24 0.83 1.54; C5 -2.39 0.49 2.27; H6 -3.24 1.18 2.28; H7 -3.08 -0.58 1.50; H8 -2.28 -0.13 3.17; Si(s) 0.43 -1.01 0.08; Si(s) -1.38 2.05 0.10; Si(s) -3.39 -1.16 -0.03"}}, "run_times": ["a search for a fragment's poses with the learned potential PET-MAD (116 atoms): 689 s on 16 vCPUs (AMD EPYC).", "a search for a step's saddles with the learned potential PET-MAD (116 atoms): 1,712 s on 16 vCPUs (AMD EPYC).", "rev-vdW-DF2 search for a saddle and its ends in our DFT code, with the learned potential PET-MAD choosing the steps (116 atoms): 659 s on 16 vCPUs (AMD EPYC).", "rev-vdW-DF2 relaxation of a slab in our DFT code (108 atoms): 33 s on 16 vCPUs (AMD EPYC).", "rev-vdW-DF2 single point on a slab in our DFT code, with a search for lower electronic states, 3 runs (108 to 116 atoms): 26 to 305 s each on 16 vCPUs (AMD EPYC).", "r²SCAN+rVV10 single point on a slab in our DFT code, with a search for lower electronic states, 2 runs (108 to 116 atoms): 128 to 272 s each on 16 vCPUs (AMD EPYC).", "optB88-vdW single point on a slab in our DFT code, with a search for lower electronic states, 2 runs (108 to 116 atoms): 47 to 100 s each on 16 vCPUs (AMD EPYC, Intel Xeon).", "RPBE single point on a slab in our DFT code, with a search for lower electronic states, 2 runs (108 to 116 atoms): 45 to 52 s each on 16 vCPUs (AMD EPYC).", "searches for saddles and their ends with a learned potential, and not DFT (116 atoms): 6 s on one shared H100.", "rev-vdW-DF2 force constants of an adsorbate by finite differences in our DFT code, 2 runs (116 atoms): 555 to 688 s each on 16 vCPUs (AMD EPYC, Intel Xeon)."]}